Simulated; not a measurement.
{"formula": "Nb3WS8", "space_group": "R3m", "property": "relaxed structure and formation energy", "method": {"name": "r²SCAN+rVV10", "program": "dft", "known_error": "On layered crystals in our tests, it missed measured formation enthalpies by 0.08 eV per atom and volumes by 1.9% on average. Its competing phases and elements may have used any of our builds. Put on one zero, their energies agreed within 0.13 meV per atom in nine of ten, but about one magnetic run in fifty ended in another state."}, "notes": ["A learned potential took the relaxation's first steps, and DFT finished it. No distortion of lower symmetry was looked for, except any that an order of spins or orbitals brings, so the crystal may be unstable against one.", "The values with spin–orbit coupling rest on a further run, with no atom moved and the spins started along c. All the others leave it out.", "The hull is built from a list of measured and predicted phases of these elements, in the same method. Most of those were relaxed by a learned potential and then loosely by DFT, which in a few left the potential's cell as it was.", "In our tests the cohesive energies of 22 transition metals missed by 0.4 eV per atom on average, and a compound carries its elements' errors in proportion.", "The states at the Fermi level are averaged over about 0.1 eV.", "A label such as Nb1 counts that element's sites, in the structure's order.", "The formation energy is relative to bcc Nb, bcc W and orthorhombic S₈.", "Our list of phases has no other structure of this formula, so none was compared.", "The relaxed crystal is itself among the listed phases, one from the Materials Project.", "r²SCAN+rVV10 can give a metal moments that are too large, or that the real one lacks, and can choose the wrong order."], "caution": "Some of these results are doubtful; see the notes after them.", "structure": {"cell": {"a": 3.299, "c": 73.476}, "sites": [["Nb", "3a", 0, 0, 0], ["Nb", "3a", 0, 0, 0.2497], ["Nb", "3a", 0, 0, 0.4994], ["W", "3a", 0, 0, 0.7497], ["S", "3a", 0, 0, 0.0624], ["S", "3a", 0, 0, 0.1037], ["S", "3a", 0, 0, 0.312], ["S", "3a", 0, 0, 0.3548], ["S", "3a", 0, 0, 0.5617], ["S", "3a", 0, 0, 0.6044], ["S", "3a", 0, 0, 0.8113], ["S", "3a", 0, 0, 0.8541]], "relaxed_in": "r²SCAN+rVV10", "before_relaxation": {"source": "a calculated one from the Materials Project", "space_group": "R3m", "cell": {"a": 3.32, "c": 76.583}, "sites": [["Nb", "3a", 0, 0, 0], ["Nb", "3a", 0, 0, 0.2497], ["Nb", "3a", 0, 0, 0.4997], ["W", "3a", 0, 0, 0.7501], ["S", "3a", 0, 0, 0.0637], ["S", "3a", 0, 0, 0.1032], ["S", "3a", 0, 0, 0.3128], ["S", "3a", 0, 0, 0.354], ["S", "3a", 0, 0, 0.5625], ["S", "3a", 0, 0, 0.6037], ["S", "3a", 0, 0, 0.8124], ["S", "3a", 0, 0, 0.8537]]}}, "values": {"formation_energy_eV_per_atom": -1.13, "energy_above_hull_meV_per_atom": 18, "cohesive_energy_eV_per_atom": 5.57, "band_gap_eV": 0.0, "states_at_fermi_level_per_eV_per_atom": 0.42, "unenhanced_sommerfeld_coefficient_mJ_per_K2_per_mol_of_atoms": 1.0, "density_g_per_cm3": 5.17, "volume_Å3_per_atom": 19.23, "magnetic_order": "ferromagnetic", "kind_of_order_is_decided_in_this_method": false, "net_moment_μB_per_formula_unit": 2.47, "formation_energy_with_spin_orbit_eV_per_atom": -1.124, "band_gap_with_spin_orbit_eV": 0.0, "states_at_fermi_level_with_spin_orbit_per_eV_per_atom": 0.4, "dimensions_of_bonding": 2, "is_polar": true, "nearest_neighbours_Å": {"W–S": 2.44, "Nb–S": 2.47}, "neighbours": {"Nb1, Nb2 and Nb3": "6 S at 2.47 Å and 6 Nb at 3.30 Å [NbS₆ trigonal prism]", "W": "6 S at 2.44 Å and 6 W at 3.30 Å [WS₆ trigonal prism]", "S1 and S2": "3 W at 2.44 Å", "S3, S4, S5, S6, S7 and S8": "3 Nb at 2.47 Å"}, "lowest_mixture_of_other_formulas": [{"formula": "NbS2", "space_group": "P6_3/mmc", "share_of_atoms": 0.75, "formation_energy_eV_per_atom": -1.225, "structure_is_from": "the Materials Project"}, {"formula": "WS2", "space_group": "P6_3/mmc", "share_of_atoms": 0.25, "formation_energy_eV_per_atom": -0.916, "structure_is_from": "the Materials Project"}], "energy_above_that_mixture_meV_per_atom": 18}, "notes_on_the_results": {"notes": ["Through its 6 S, each Nb shares edges with 6 Nb. Through its 6 S, W shares edges with 6 W.", "The strongest bonds, judged by their lengths, form layers, and the shortest contact between those is S–S at 3.56 Å.", "The magnetic order is undecided, since the lowest states are too close to rank with confidence."]}, "run_times": {"relaxation_and_ground_state": ["r²SCAN+rVV10 single point, 9 runs: from 10 s (12 atoms, 49 k-points, spin-polarised) to 2.8 min (24 atoms, 169 k-points, spin-polarised, light settings) on 4 vCPUs, summing to 7.5 min.", "r²SCAN+rVV10 single point, 9 runs (spin-polarised, light settings): from 6 s (12 atoms, 256 k-points) to 47 s (24 atoms, 196 k-points) on 16 vCPUs (AMD EPYC), summing to 4.2 min.", "r²SCAN+rVV10 single point, 3 runs (24 atoms, spin-polarised, light settings): from 5 s (196 k-points) to 5 s (200 k-points) on one H100 GPU, summing to 15 s.", "r²SCAN+rVV10 relaxation, 3 runs (12 atoms, spin-polarised): from 4 s (484 k-points, 3 steps) to 5 s (196 k-points, 7 steps) on one H100 GPU, summing to 13 s.", "r²SCAN+rVV10 relaxation, 2 runs (spin-polarised, 3 steps): 23 s (12 atoms, 512 k-points) and 39 s (24 atoms, 256 k-points) on 16 vCPUs (AMD EPYC).", "r²SCAN+rVV10 single point with band energies (12 atoms, 512 k-points, bands at 113 k-points, spin-polarised): 2.2 min on 4 vCPUs (Intel Xeon 6975P-C).", "r²SCAN+rVV10 single point with density of states (12 atoms, 100 k-points, 800-point k-mesh for the density of states, spin-polarised): 33 s on 16 vCPUs (Intel Xeon).", "r²SCAN+rVV10+SOC single point with density of states (12 atoms, 100 k-points, 800-point k-mesh for the density of states): 23 s on one H100 GPU.", "Together these used 2.2 vCPU-hours and 51 s of an H100."]}}